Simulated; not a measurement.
{"formula": "HgCd4S5", "space_group": "R3m", "property": "phonon spectrum", "method": {"name": "harmonic phonons by finite displacements in r²SCAN+rVV10", "program": "The DFT code for the forces and phonopy 4.13 for the interpolation, with our own scripts for the force constants and sums", "known_error": "In our tests of r²SCAN on insulators without moments, the highest optical frequency at Γ, without any longitudinal shift, was typically 1.3% from the measured one (91 crystals) and the entropy at 298 K 1.2% (62), with nine in ten within about 6 and 4%, but one soft polar mode was 30% too low."}, "notes": ["The force constants are from frozen waves at 4 distinct wavevectors, on a superlattice that is at least 8 Å across. One 10.5 Å across wasn't run, since it might have passed our limits on one calculation's memory, time or number of runs.", "The LO–TO splitting is from Born charges and ε∞ found by perturbation theory with r²SCAN.", "The sums over the modes are given whether or not the crystal survives to each temperature, and leave out anharmonicity and thermal expansion.", "An instability between the calculated wavevectors could be missed, as could a weak one to a uniform strain.", "The Debye temperature is that of a Debye spectrum with the same mean frequency, and can lie far from the usual one, which rests on the sound waves.", "The dispersion's lines are in the reciprocal axes of the conventional cell, and run from Γ up to the wave that doubles the primitive cell. A point with * is interpolated, which is least sure for the lowest branches, and can make a real mode imaginary. At ζ = 0 the longitudinal modes have their shift for that direction. On a superlattice under 10 Å across, a low mode with * can be off by half or more, as one was in our test of HfVGe. Here the interpolation may well make the lowest modes too soft.", "Wavevectors q are in the reciprocal axes of the conventional cell.", "The values leave out spin–orbit coupling.", "The remaining notes are on the crystal's structure and ground state.", "Without spin–orbit coupling, a narrow gap in r²SCAN+rVV10 of a compound of Sb, Te, Hg or Tl can be too wide as well as too narrow."], "caution": "Some of these results are doubtful; see the notes after them.", "structure": {"cell": {"a": 4.144, "c": 50.699}, "sites": [["Hg", "3a", 0, 0, 0], ["Cd", "3a", 0, 0, 0.1997], ["Cd", "3a", 0, 0, 0.3999], ["Cd", "3a", 0, 0, 0.5995], ["Cd", "3a", 0, 0, 0.7999], ["S", "3a", 0, 0, 0.0503], ["S", "3a", 0, 0, 0.2497], ["S", "3a", 0, 0, 0.45], ["S", "3a", 0, 0, 0.6494], ["S", "3a", 0, 0, 0.8499]], "relaxed_in": "r²SCAN+rVV10", "starting_structure": "a calculated one from the Alexandria database"}, "values": {"has_imaginary_modes": false, "highest_frequency_cm-1": 300, "optical_frequencies_at_gamma_cm-1": [20, 20, 27, 27, 32, 32, 38, 38, 70, 83, 115, 130, 197, 197, 222, 236, 236, 242, 242, 249, 249, 252, 252, 286, 295, 299, 299], "frequencies_at_zone_boundary_cm-1": {"q = (0, 0, 3/2)": [13, 13, 15, 15, 26, 26, 34, 34, 37, 37, 38, 44, 95, 112, 130, 197, 197, 236, 236, 243, 243, 248, 248, 252, 252, 276, 295, 297, 297, 300], "q = (1/2, 0, 1/2)": [18, 27, 40, 40, 46, 48, 51, 55, 59, 62, 103, 128, 134, 137, 144, 239, 244, 257, 263, 265, 269, 272, 274, 274, 275, 287, 290, 295, 297, 300], "q = (0, 1/2, 1)": [18, 28, 41, 44, 44, 49, 50, 50, 59, 63, 104, 130, 134, 136, 145, 239, 248, 256, 259, 265, 270, 272, 274, 275, 275, 287, 291, 294, 299, 299]}, "dispersion_cm-1": {"(ζ, 0, 0)": {"ζ = 0": [0, 0, 0, 20, 21, 27, 27, 32, 33, 38, 38, 70, 83, 115, 130, 197, 211, 222, 236, 242, 242, 249, 249, 252, 252, 286, 289, 295, 299, 299], "ζ = 3/4*": [12, 23, 27, 32, 37, 40, 44, 47, 62, 75, 88, 99, 109, 118, 129, 220, 235, 244, 247, 253, 255, 259, 264, 265, 268, 285, 290, 292, 294, 294], "ζ = 3/2": [18, 28, 41, 44, 44, 49, 50, 50, 59, 63, 104, 130, 134, 136, 145, 239, 248, 256, 259, 265, 270, 272, 274, 275, 275, 287, 291, 294, 299, 299]}, "(ζ, ζ, 0)": {"ζ = 0": [0, 0, 0, 20, 21, 27, 27, 32, 33, 38, 38, 70, 83, 115, 130, 197, 211, 222, 236, 242, 242, 249, 249, 252, 252, 286, 289, 295, 299, 299], "ζ = 1/3*": [19, 32, 44, 48, 48, 57, 83, 84, 85, 85, 101, 122, 129, 130, 130, 256, 261, 266, 268, 268, 271, 273, 274, 275, 275, 285, 290, 291, 291, 292], "ζ = 1/2": [18, 28, 41, 44, 44, 49, 50, 50, 59, 63, 104, 130, 134, 136, 145, 239, 248, 256, 259, 265, 270, 272, 274, 275, 275, 287, 291, 294, 299, 299]}, "(0, 0, ζ)": {"ζ = 0": [0, 0, 0, 20, 20, 27, 27, 32, 32, 38, 38, 70, 83, 115, 130, 197, 197, 236, 236, 242, 242, 249, 249, 252, 252, 276, 295, 296, 299, 299], "ζ = 3/4*": [8, 8, 19, 19, 21, 26, 26, 33, 33, 37, 37, 59, 90, 114, 130, 197, 197, 236, 236, 243, 243, 249, 249, 252, 252, 276, 295, 297, 298, 300], "ζ = 3/2": [13, 13, 15, 15, 26, 26, 34, 34, 37, 37, 38, 44, 95, 112, 130, 197, 197, 236, 236, 243, 243, 248, 248, 252, 252, 276, 295, 297, 297, 300]}}, "density_of_states": {"bin_width_cm-1": 20, "percent_of_modes": [3, 9, 15, 7, 3, 4, 9, 1, 0, 0, 1, 3, 12, 17, 17]}, "mean_frequency_cm-1": 169, "mean_frequency_by_element_cm-1": {"Hg": 56, "Cd": 99, "S": 247}, "debye_temperature_of_the_mean_frequency_K": 324, "widest_gap_cm-1": 52, "branch_groups": [{"branches": 15, "range_cm-1": [0, 145], "kinetic_energy_percent": {"Cd": 71, "Hg": 19, "S": 10}}, {"branches": 15, "range_cm-1": [197, 300], "kinetic_energy_percent": {"S": 90}}], "zero_point_energy_meV_per_atom": 31.4, "vibrational_free_energy_meV_per_atom": {"50 K": 30, "100 K": 23, "200 K": -1, "298 K": -36, "600 K": -186, "1000 K": -444}, "vibrational_entropy_J_per_K_mol_atoms": {"50 K": 8.4, "100 K": 16.7, "200 K": 29.7, "298 K": 38.6, "600 K": 55.3, "1000 K": 67.9}, "isochoric_heat_capacity_J_per_K_mol_atoms": {"50 K": 9.3, "100 K": 15.4, "200 K": 21.4, "298 K": 23.2, "600 K": 24.5, "1000 K": 24.8}, "isochoric_specific_heat_at_298_K_J_per_g_K": 0.286, "mean_on_site_force_constant_N_per_m": {"Hg": 72, "Cd": 98, "S": 124}, "rms_displacement_along_one_axis_at_298_K_Å": null, "rms_displacement_along_one_axis_at_0_K_Å": null, "rms_displacement_by_axis_at_298_K_Å": null}, "ground_state": {"method": "r²SCAN+rVV10", "program": "dft", "energy_above_hull_meV_per_atom": 12, "magnetic_order": "none"}, "notes_on_the_results": {"notes": ["No mode is imaginary at the wavevectors that were calculated. Between them the interpolation dips to 9i cm⁻¹ in a few modes, which is probably its own error.", "The optical frequencies at Γ are without the shift of the longitudinal modes, which takes none above the highest.", "The zone's boundary is listed only where a wave doubles the cell. The softest mode there has 61% of its kinetic energy on Hg, 24% on Cd and 14% on S, and moves the atoms mostly perpendicular to c. Hg moves furthest.", "The displacements are unsettled and may be far off, and the sums at 50 to 200 K are less sure than the rest, since they rest on the longest waves, which the interpolation makes too soft."]}, "run_times": {"this_property": ["r²SCAN+rVV10 single point (10 atoms, 200 k-points): 29 s on 4 vCPUs (AMD EPYC).", "r²SCAN+rVV10 single point, 70 runs: from 11 s (10 atoms, 200 k-points) to 63 s (20 atoms, 100 k-points) on 16 vCPUs, summing to 34 min.", "r²SCAN DFPT permittivity and Born charges with their ground state (10 atoms, 121 k-points, 1,323-point k-mesh for the density and further k-points of its own for the field's response): 2.7 min on 16 vCPUs (Intel Xeon).", "phonopy, phonon spectrum and thermal properties from given force constants (10 atoms): 2 s on 4 vCPUs (AMD EPYC).", "phonopy, phonon density of states from given force constants (10 atoms): 2 s on 4 vCPUs (AMD EPYC).", "phonopy, phonon dispersion from given force constants (10 atoms): 2 s on 4 vCPUs (AMD EPYC).", "Together these used 9.7 vCPU-hours."]}}